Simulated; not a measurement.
{"formula": "Cu2AlBr6", "space_group": "C2/m", "property": "Bader charges", "method": {"name": "r²SCAN+U+rVV10 (U = 3 eV on Cu), with Bader's analysis of the density", "program": "our DFT code", "known_error": "In our tests on over 100 crystals, our DFT code's and VASP's mean charges of an element differed by 0.01 e in the median, and by about 0.3 e at most, in perchlorates, where our DFT code's match a calculation with all the electrons."}, "notes": ["Sites are numbered by element in the order of the structure's list, and are given only where an element's atoms differ by 0.05 e or more.", "A Bader charge is not an oxidation state: in a salt it's usually smaller, and in an alloy it also counts how the atoms share the space.", "Our own script averages the atoms' charges, and gives any maximum of the density on a bond between two like atoms of a non-metal or metalloid to those atoms.", "The remaining notes are on the crystal's structure and ground state.", "In our tests on five chlorides and bromides, the gap in r²SCAN with a U was up to 1.5 eV too narrow.", "r²SCAN+U+rVV10 can choose the wrong magnetic order, or give one to a crystal that really has none."], "caution": "The crystal's structure or ground state is in some doubt; see the notes after the results.", "values": {"mean_charges_e": {"Cu": 0.66, "Al": 2.35, "Br": -0.61}, "charges_of_unlike_sites_e": {"Cu1": 0.61, "Cu2": 0.7, "Br1": -0.45, "Br2": -0.42, "Br3": -0.71, "Br4": -0.68}, "mean_basin_volumes_Å3": {"Cu": 14.3, "Al": 5.4, "Br": 36.5}}, "structure": {"cell": {"a": 13.95, "b": 12.747, "c": 6.247, "beta": 113.65}, "sites": [["Cu", "4i", 0.1942, 0, 0.0818], ["Cu", "4i", 0.3045, 0, 0.7703], ["Al", "4g", 0, 0.2464, 0], ["Br", "4i", 0.1544, 0, 0.4185], ["Br", "4i", 0.3739, 0, 0.1745], ["Br", "8j", 0.0985, 0.1543, 0.8395], ["Br", "8j", 0.1163, 0.3373, 0.3227]], "relaxed_in": "r²SCAN+U+rVV10 (U = 3 eV on Cu)", "starting_structure": "a calculated one from the Alexandria database"}, "ground_state": {"method": "r²SCAN+U+rVV10", "program": "our DFT code", "energy_above_hull_meV_per_atom": 49, "magnetic_order": "antiferromagnetic", "kind_of_order_is_decided_in_this_method": false}, "notes_on_the_results": {"notes": ["The remaining notes are on the crystal's structure and ground state.", "The crystal's relaxation began in space group C2/c with 18 atoms in the primitive cell, and didn't keep that symmetry.", "The magnetic order is undecided, since the lowest states are too close to rank with confidence.", "The gap depends on the order: in r²SCAN+U+rVV10 and on the same k-points, another state, with a net moment of 1.0 μB per formula unit, has a gap that is 0.10 eV narrower."]}, "run_times": {"this_property": ["Our DFT code, r²SCAN+U+rVV10 single point with Bader charges (72 atoms, 48 k-points, spin-polarised): 26 min on 32 vCPUs (Intel Xeon)."]}}